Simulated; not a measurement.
{"formula": "Ag2CdSiSe3S", "space_group": "Cm", "property": "dielectric response", "method": {"name": "r²SCAN perturbation theory for the field, and r²SCAN+rVV10 finite displacements for the vibrations, at 0 K", "program": "dft"}, "notes": ["In our tests on crystals that have gaps under 1.5 eV and no Pb or Bi, the electronic permittivity was up to 40% off.", "The indices and the reflectance, at normal incidence, hold well below the gap and above the vibrations, and the polarisability is by Clausius and Mossotti's relation. A single permittivity is a mean over directions, and the single index and the reflectance follow from the mean electronic permittivity. The principal indices are listed lowest first, and the birefringence is their spread.", "Tensors have x along a and y in the plane of a and b, and a Born tensor is that of the atom at its site's listed position, with a row for each direction of the field. An element's sites are numbered in the structure's order.", "The listed frequencies are harmonic, at Γ and transverse, with each degenerate set given once. Stability away from Γ wasn't calculated.", "The static permittivity is for a cell that keeps its shape, so it leaves out any part from a piezoelectric strain.", "The remaining notes are on the crystal's structure and ground state.", "r²SCAN+rVV10 puts Cu's and Ag's filled d levels too high, so such a compound's gap is typically 0.6 to 1.1 eV too narrow, and can close."], "caution": "Some of these results are doubtful; see the notes after them.", "values": {"static_permittivity": 9.88, "electronic_permittivity": 6.84, "ionic_permittivity": 3.04, "refractive_index": 2.62, "principal_refractive_indices": [2.573, 2.629, 2.643], "birefringence": 0.07, "reflectance_below_the_gap": 0.2, "electronic_polarisability_Å3_per_formula_unit": 30.7, "static_permittivity_tensor": [[10.1, 0, 0.14], [0, 10.6, 0], [0.14, 0, 8.88]], "electronic_permittivity_tensor": [[6.66, 0, 0.12], [0, 6.91, 0], [0.12, 0, 6.94]], "born_charges_e": [{"site": "Ag", "mean": 1.13, "tensor": [[1.1, -0.06, 0], [0.07, 1.05, 0.02], [0.08, 0.09, 1.24]]}, {"site": "Cd", "mean": 2.35, "tensor": [[2.69, 0, -0.1], [0, 2.75, 0], [0, 0, 1.6]]}, {"site": "Si", "mean": 2.79, "tensor": [[2.8, 0, 0.1], [0, 2.85, 0], [-0.16, 0, 2.74]]}, {"site": "Se1", "mean": -1.79, "tensor": [[-2.5, 0, -0.53], [0, -1.15, 0], [-0.48, 0, -1.73]]}, {"site": "Se2", "mean": -1.79, "tensor": [[-1.1, -0.11, -0.05], [-0.01, -2.62, -0.54], [0, -0.45, -1.65]]}, {"site": "S", "mean": -2.03, "tensor": [[-2.98, 0, 0.64], [0, -1.32, 0], [0.48, 0, -1.8]]}], "infrared_active_frequencies_cm-1": [25, 27, 41, 60, 62, 72, 123, 130, 135, 157, 169, 175, 176, 179, 195, 250, 262, 266, 386, 398, 480], "permittivity_that_each_adds": [0.07, 0.03, 0.14, 0.11, 0.02, 0.06, 0.49, 0.56, 0.48, 0.01, 0.08, 0.14, 0.03, 0.02, 0.03, 0.04, 0.06, 0.0, 0.24, 0.23, 0.21], "other_optical_frequencies_cm-1": [], "highest_polar_longitudinal_frequency_cm-1": 503}, "structure": {"cell": {"a": 8.05, "b": 8.149, "c": 7.134, "beta": 123.69}, "sites": [["Ag", "4b", 0, 0.2303, 0], ["Cd", "2a", 0.5122, 0, 0.4839], ["Si", "2a", 1.0114, 0, 0.4836], ["Se", "2a", 0.6703, 0, 0.2408], ["Se", "4b", 0.1157, 0.2221, 0.7178], ["S", "2a", 0.1257, 0, 0.2758]], "relaxed_in": "r²SCAN+rVV10", "starting_structure": "a calculated one from the Open Quantum Materials Database"}, "ground_state": {"method": "r²SCAN+rVV10", "program": "dft", "energy_above_hull_meV_per_atom": 43, "magnetic_order": "none"}, "notes_on_the_results": {"notes": ["The least direct gap is only 1.03 eV in r²SCAN, whose gaps are usually too narrow, so the electronic permittivity and the figures that follow from it may be too large. In our tests r²SCAN's ε∞ was 7% above measurement in GaAs, but 29% in Cu₂O, whose band edge has d states.", "Of the 3.04 that the ions add to the mean permittivity, 0.56 comes from the vibration at 130 cm⁻¹ (kinetic energy 47% Se, 24% Ag and 23% Cd), 0.49 from that at 123 cm⁻¹ (44% Ag and 43% Se) and 0.48 from that at 135 cm⁻¹ (45% Se, 37% Ag and 11% Cd). The lowest vibration that adds 0.1 or more is at 41 cm⁻¹ (78% Ag and 16% Se), and adds 0.14. The polar vibrations' mean frequency, weighted by what each adds and taken over inverse squares, is 112 cm⁻¹. That leaves out those under 41 cm⁻¹, which together add only 0.10.", "The lowest optical vibration's kinetic energy is 46% Ag, 28% Cd and 25% Se, and the highest one's 61% Si and 37% S."], "on_the_method": {"known_error": "In our tests against measurements, in r²SCAN, electronic permittivities over 5, in transition metals' compounds, were typically 16% too high (12 crystals), and static ones under 20 in those compounds were 13% off (10, mostly measured at room temperature)."}}, "run_times": {"this_property": ["r²SCAN+rVV10 finite-difference Γ-point phonons with their ground state (8 atoms, 128 k-points): 1.9 min on 16 vCPUs (AMD EPYC).", "r²SCAN DFPT permittivity and Born charges with their ground state (8 atoms, 128 k-points, 432-point k-mesh for the density and further k-points of its own for the field's response): 2.3 min on 16 vCPUs (AMD EPYC).", "Together these used 66 vCPU-minutes."]}}